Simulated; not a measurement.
{"formula": "BaAcNpO6", "space_group": "P-31c", "property": "refractive index and optical absorption", "method": {"name": "r²SCAN with spin–orbit coupling, by independent particles, with the shift that would give HSE06's gap without the coupling, and without excitons, local fields or phonons", "program": "dft", "known_error": "In our tests it missed 15 measured gaps of compounds of Tl, Pb or Bi by 0.4 eV on average, mostly too low, and eight refractive indices were 4% too high."}, "notes": ["Each transition is smeared by 0.1 eV, which limits how well an onset is placed.", "The remaining notes are on the crystal's structure and ground state.", "Where empty 5f levels set the gap, that in r²SCAN can be far narrower than a hybrid functional's, and we haven't tested it against measurement.", "With spin–orbit coupling a gap in r²SCAN is usually too narrow, so it needn't be nearer the real one than the gap without."], "caution": "Some of these results are doubtful; see the notes after them.", "values": {"refractive_index_at_long_wavelengths": 1.97, "electronic_permittivity": 3.89, "refractive_index_at_589_nm": 2.04, "refractive_index_at_589_nm_by_polarisation": {"across c": 2.09, "along c": 1.93}, "birefringence_at_long_wavelengths": 0.141, "birefringence_at_589_nm": 0.157, "abbe_number": 17, "onset_of_direct_absorption_at_1_per_μm_eV": 2.89, "onset_above_band_gap_eV": 0.08, "onset_of_direct_absorption_at_10_per_μm_eV": 4.56, "direct_absorption_at_589_nm_per_μm": 0, "efficiency_of_an_ideal_solar_cell_0.5_μm_thick_by_direct_absorption_percent": 5.2}, "structure": {"cell": {"a": 6.281, "c": 9.809}, "sites": [["Ba", "2b", 0, 0, 0], ["Ac", "2c", "1/3", "2/3", 0.25], ["Np", "2d", "2/3", "1/3", 0.25], ["O", "12i", 0.0554, 0.3996, 0.6411]], "relaxed_in": "r²SCAN", "starting_structure": "a calculated one from the Alexandria database"}, "ground_state": {"method": "r²SCAN", "program": "dft", "energy_above_hull_meV_per_atom": 109, "magnetic_order": "none"}, "notes_on_the_results": {"notes": ["Every transition is moved up by 1.69 eV, which without the coupling would make the least direct gap 3.10 eV, as in HSE06. The coupling narrows r²SCAN's least direct gap by 0.27 eV, to 1.14 eV, which the shift makes 2.83 eV. It narrows r²SCAN's band gap by 0.29 eV, and the same change turns the 3.10 eV in HSE06 into 2.81 eV.", "The polarisations' onsets lie close together: their spread, from where one reaches 1 per μm to where all do, is 0.04 eV.", "Up to 10 eV, the mean ε₂, smoothed by 0.1 eV, has 5 peaks, of which the lowest in energy and the most prominent are 0.81 at 3.7 eV, 4.3 at 4.9 eV, 5.8 at 7.6 eV and 4.2 at 8.9 eV.", "Sunlight (AM1.5G) offers 3.0 mA/cm² above the band gap of 2.81 eV, of which a film 500 nm thick on a mirror, with no reflection at its front, absorbs 2.3. With only the radiative loss of a perfect absorber with that gap, a film's efficiency would be 5.2%. That is as uncertain as the absorption near the edge.", "Without the coupling, by the same functional and shift, absorption would reach 1 per μm at 3.32 eV, which is 0.22 eV above its band gap of 3.10 eV; the spread between polarisations would be 0.10 eV; the index at 589 nm would be 2.04; the Abbe number would be 20.9; a film's efficiency would be 2.0%.", "With an empty 5f shell, the real absorption can begin far under HSE06's gap. UO₃'s begins about 1 eV under it (Wei et al., Chem. Sci. 16, 6744, 2025), and uranyl salts absorb from 2.5 eV (Skrodzki et al., Sci. Rep. 8, 11629, 2018), though our HSE06 gives UO₂F₂ a gap of 5.0 eV. The shift exceeds the unshifted direct gap with the coupling, so the strength of the absorption near the edge is uncertain. r²SCAN misplaces the f levels of Np, so the transitions from or to them are unreliable."]}, "run_times": {"this_property": ["r²SCAN single point (18 atoms, 48 k-points): 17 s on 4 vCPUs (Intel Xeon).", "HSE06 single point with band energies (18 atoms, 48 k-points, bands at 3 k-points): 3.6 min on 32 vCPUs (Intel Xeon).", "r²SCAN+SOC single point with band energies (18 atoms, 48 k-points, with a search for the band edges over many further k-points): 2.2 min on 16 vCPUs (AMD EPYC).", "r²SCAN+SOC single point with independent-particle optics (18 atoms, 48 k-points, 3,072-point k-mesh for the optics, 248 empty bands): 81 min on 32 vCPUs (Intel Xeon).", "r²SCAN single point with independent-particle optics (18 atoms, 48 k-points, 3,072-point k-mesh for the optics, 124 empty bands): 6.3 min on 16 vCPUs (Intel Xeon).", "r²SCAN single point with independent-particle optics (18 atoms, 75 k-points, 124 empty bands, k·p interpolation between the k-points): 12 min on 4 vCPUs (Intel Xeon).", "Together these used 48 vCPU-hours."]}}